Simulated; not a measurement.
{"formula": "Hf4VIn3", "space_group": "P4/mmm", "property": "Bader charges", "method": {"name": "r²SCAN, with Bader's analysis of the density", "program": "our DFT code", "known_error": "In our tests on over 100 crystals, our DFT code's and VASP's mean charges of an element differed by 0.01 e in the median, and by about 0.3 e at most, in perchlorates, where our DFT code's match a calculation with all the electrons."}, "notes": ["Sites are numbered by element in the order of the structure's list, and are given only where an element's atoms differ by 0.05 e or more.", "A Bader charge is not an oxidation state: in a salt it's usually smaller, and in an alloy it also counts how the atoms share the space.", "Our own script averages the atoms' charges, and gives any maximum of the density on a bond between two like atoms of a non-metal or metalloid to those atoms.", "Electrons between the atoms, as in an electride, count as an atom's unless the density has a maximum there.", "The values leave out spin–orbit coupling.", "The remaining notes are on the crystal's structure and ground state.", "r²SCAN can give a metal moments that are too large, or that the real one lacks, and can choose the wrong order."], "caution": "The crystal's structure or ground state is in some doubt; see the notes after the results.", "structure": {"cell": {"a": 3.141, "c": 16.873}, "sites": [["Hf", "2g", 0, 0, 0.1062], ["Hf", "2g", 0, 0, 0.3695], ["V", "1c", 0.5, 0.5, 0], ["In", "1d", 0.5, 0.5, 0.5], ["In", "2h", 0.5, 0.5, 0.2415]], "relaxed_in": "r²SCAN", "starting_structure": "a calculated one from the Alexandria database"}, "values": {"mean_charges_e": {"Hf": 0.67, "V": -0.24, "In": -0.81}, "charges_of_unlike_sites_e": {"Hf1": 0.52, "Hf2": 0.82}, "mean_basin_volumes_Å3": {"Hf": 18.9, "V": 16.5, "In": 24.8}}, "ground_state": {"method": "r²SCAN", "program": "our DFT code", "energy_above_hull_meV_per_atom": 39, "magnetic_order": "antiferromagnetic"}, "notes_on_the_results": {"notes": ["The remaining notes are on the crystal's structure and ground state.", "Against the structure on which the magnetic orders were first compared, the lowest one's relaxation strains the crystal by up to 3.5% and shifts atoms by up to 0.07 Å."]}, "run_times": {"this_property": ["Our DFT code, r²SCAN single point with Bader charges (16 atoms, 256 k-points, spin-polarised): 42 s on 16 vCPUs (AMD EPYC)."]}}